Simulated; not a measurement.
{"formula": "C10H12N2", "space_group": "P2_1/c", "property": "electric field gradients and quadrupole couplings", "method": {"name": "r²SCAN+rVV10", "program": "dft", "known_error": "In our tests on 74 crystals, 83 quadrupole couplings of various elements lay typically 10% from the measured ones, and within 25% four times in five, though small ones can be far off."}, "notes": ["The gradients are for atoms at rest. Vzz is the tensor's principal value of largest size. A coupling is the size of eQVzz/h, for the isotope's tabulated quadrupole moment Q (Stone, IAEA, INDC(NDS)-0833, 2021). A site's number counts its element's sites in the structure's order.", "Our tests had no ²H, and no ¹⁴N in a molecule. Where water or a CH₃, NH₃ or NH₄ group turns, a measured coupling is an average, and can be far smaller.", "The remaining notes are on the crystal's structure and ground state.", "In a crystal of molecules, the gap in r²SCAN+rVV10 was typically 35 to 45% narrower than by G₀W₀ in our tests."], "caution": "Some of these results are doubtful; see the notes after them.", "values": {"sites": {"C1": {"Vzz_1e21_V_per_m2": 1.37, "asymmetry": 0.11}, "C2": {"Vzz_1e21_V_per_m2": 1.33, "asymmetry": 0.31}, "C3": {"Vzz_1e21_V_per_m2": -2.08, "asymmetry": 0.5}, "C4": {"Vzz_1e21_V_per_m2": -2.02, "asymmetry": 0.55}, "C5": {"Vzz_1e21_V_per_m2": -0.71, "asymmetry": 0.93}, "H1": {"Vzz_1e21_V_per_m2": 2.97, "asymmetry": 0.08, "isotope": "2H", "quadrupole_coupling_size_MHz": 0.205, "highest_NQR_line_MHz": 0.158}, "H2": {"Vzz_1e21_V_per_m2": 3.03, "asymmetry": 0.06, "isotope": "2H", "quadrupole_coupling_size_MHz": 0.209, "highest_NQR_line_MHz": 0.16}, "H3": {"Vzz_1e21_V_per_m2": 2.74, "asymmetry": 0.04, "isotope": "2H", "quadrupole_coupling_size_MHz": 0.189, "highest_NQR_line_MHz": 0.144}, "H4": {"Vzz_1e21_V_per_m2": 2.71, "asymmetry": 0.03, "isotope": "2H", "quadrupole_coupling_size_MHz": 0.187, "highest_NQR_line_MHz": 0.142}, "H5": {"Vzz_1e21_V_per_m2": 3.01, "asymmetry": 0.1, "isotope": "2H", "quadrupole_coupling_size_MHz": 0.208, "highest_NQR_line_MHz": 0.161}, "H6": {"Vzz_1e21_V_per_m2": 3.4, "asymmetry": 0.15, "isotope": "2H", "quadrupole_coupling_size_MHz": 0.235, "highest_NQR_line_MHz": 0.185}, "N": {"Vzz_1e21_V_per_m2": -4.84, "asymmetry": 0.21, "Vzz_axis": "at 89° to the line to its nearest atom, an H", "isotope": "14N", "quadrupole_coupling_size_MHz": 2.39, "highest_NQR_line_MHz": 1.92}}}, "structure": {"cell": {"a": 4.99, "b": 7.231, "c": 11.174, "beta": 96.61}, "sites": [["C", "4e", 0.1362, 0.0794, 0.1491], ["C", "4e", 0.0974, 0.1068, 0.2719], ["C", "4e", 0.2984, 0.0108, 0.3417], ["C", "4e", 0.3613, 0.5314, 0.6478], ["C", "4e", 0.3512, 0.5124, 0.9748], ["H", "4e", 0.059, 0.6881, 0.1941], ["H", "4e", 0.0129, 0.1322, 0.0709], ["H", "4e", 0.2265, 0.0878, 0.5164], ["H", "4e", 0.2847, 0.6492, 1.002], ["H", "4e", 0.4631, 0.5847, 0.5751], ["H", "4e", 0.3844, 0.156, 0.7121], ["N", "4e", 0.4553, 0.572, 0.7643]], "relaxed_in": "r²SCAN+rVV10", "starting_structure": "a measured one from the Crystallography Open Database"}, "ground_state": {"method": "r²SCAN+rVV10", "program": "dft", "energy_above_hull_meV_per_atom": 151, "magnetic_order": "none"}, "notes_on_the_results": {"notes": ["By Löwdin's projections, N's p orbital along the axis of Vzz holds 1.51 electrons, and the two across it 1.24 each on average. These counts move charge from anions to cations, so they compare only between sites with like neighbours, and to about 0.03 electron. In our tests such counts followed large changes of a gradient, but not always those of about 10%.", "Where the asymmetry is near 1, Vzz's sign and axis say little.", "The remaining notes are on the crystal's structure and ground state.", "Its volume ends 10% smaller than in the measured structure from which it began. The calculation leaves out thermal and zero-point expansion."]}, "run_times": {"this_property": ["r²SCAN+rVV10 single point with electric field gradients (48 atoms, 108 k-points): 12 s on 16 vCPUs (Intel Xeon).", "r²SCAN+rVV10 single point (48 atoms, 108 k-points): 31 s on 16 vCPUs (Intel Xeon).", "Together these used 11 vCPU-minutes."]}}